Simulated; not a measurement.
{"formula": "Sc4CoIr", "space_group": "C2/c", "property": "Bader charges", "method": {"name": "r²SCAN, with Bader's analysis of the density", "program": "our DFT code", "known_error": "In our tests on over 100 crystals, our DFT code's and VASP's mean charges of an element differed by 0.01 e in the median, and by about 0.3 e at most, in perchlorates, where our DFT code's match a calculation with all the electrons."}, "notes": ["A Bader charge is not an oxidation state: in a salt it's usually smaller, and in an alloy it also counts how the atoms share the space.", "Our own script averages the atoms' charges, and gives any maximum of the density on a bond between two like atoms of a non-metal or metalloid to those atoms.", "Electrons between the atoms, as in an electride, count as an atom's unless the density has a maximum there.", "The values leave out spin–orbit coupling.", "The remaining notes are on the crystal's structure and ground state.", "r²SCAN puts the magnetic metals Cr, Fe and Co too low in energy beside many of their compounds, so one that has been made can seem unstable, most of all where that element is among its competing phases.", "r²SCAN can give a metal moments that are too large, or that the real one lacks, and can choose the wrong order."], "values": {"mean_charges_e": {"Sc": 1.36, "Co": -2.23, "Ir": -3.21}, "mean_basin_volumes_Å3": {"Sc": 13.3, "Co": 25.4, "Ir": 39.4}}, "structure": {"cell": {"a": 8.19, "b": 12.023, "c": 5.627, "beta": 121.64}, "sites": [["Sc", "8f", 0.126, 0.1755, 0.0938], ["Sc", "8f", 0.1994, 0.4381, 0.2784], ["Co", "4e", 0, 0.0018, 0.25], ["Ir", "4e", 0, 0.6391, 0.25]], "relaxed_in": "r²SCAN", "starting_structure": "a calculated one from the Alexandria database"}, "ground_state": {"method": "r²SCAN", "program": "our DFT code", "energy_above_hull_meV_per_atom": 79, "magnetic_order": "antiferromagnetic"}, "run_times": {"this_property": ["Our DFT code, r²SCAN single point with Bader charges, 2 runs (24 atoms, 192 k-points, spin-polarised): 3.3 to 16 min each on 16 vCPUs (AMD EPYC)."]}}